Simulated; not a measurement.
{"material": "amorphous SiO₂/largely crystalline HfO₂ with an oxide layer of 50% Hg and 50% Zr", "family": "dipole layers between amorphous silica and largely crystalline hafnia", "design": {"dopant": "Zr", "codopant": "Hg", "share": 50}, "added_cations_1e14_per_cm2": {"Hg": 3.63, "Zr": 3.63}, "method": "Learned potentials made this structure. NEP89 quenched the two films, and PET-MAD relaxed them, and then, with every mass set to 25 u, melted the middle of the stack at 5000 K, held it at 3200 K for 4.5 ps, cooled it to 1400 K in 9 ps and then to 100 K, and relaxed it. r²SCAN at 500 eV (PAW, Γ point, dipole correction) then relaxed it for up to 12 steps, towards 0.12 eV/Å. Atoms tagged 0 stayed where the potentials put them, and those tagged 2 moved as one body. The undoped stacks' and crystalline oxides' values were calculated beforehand in the DFT code, with the same PAW files. A threshold shift is the vacuum step of a blank, which is the same stack with a layer of HfO₂, less this stack's.", "check_against_measurements": "This method missed its check: for six elements, differences between mean shifts were 0.32 V off, where 0.25 was allowed and predicting no change gives 0.44. That supports a large change's direction, and not its size. The other quantities are unchecked. No measured shift was compared for Hg. No measured shift was compared for Zr.", "limits": "There is no silicon channel, gate metal or fixed charge, and the layer was put at the interface by hand. The potentials have no explicit long-range electrostatics. PET-MAD's energies favour large dipoles more than r²SCAN's do, so it probably exaggerates differences between layers. The slab's free faces can set its gap. The melt's height is fixed by an assumed volume for each oxide, which the added thickness mostly repeats.", "note": "This is one small glass. Its step scatters from glass to glass by 0.6 to 1.2 V, depending on the layer, so only the mean of many is a prediction. A state's shares are as the DFT code divides it among the atoms, and another division would give other shares.", "zero_of_the_shifts": "The blank only adds HfO₂ to HfO₂, which should shift nothing, yet its vacuum step lies 0.26 ± 0.05 V from that of the stack with no layer, for an unknown cause. So the zero of these shifts is unsure by about that much, and those from the blank were mostly more negative than the measured ones.", "r2SCAN": {"vacuum_step_hafnia_less_silica_eV": -1.605, "slab_gap_eV": 3.317, "highest_filled_state_shares": {"O": 0.86, "Si": 0.01, "Hf": 0.03, "Zr": 0.01, "Hg": 0.09}, "lowest_empty_state_shares": {"O": 0.5, "Si": 0.01, "Hf": 0.09, "Zr": 0.04, "Hg": 0.37}, "threshold_shift_V": -0.075, "largest_force_left_eV_per_angstrom": 0.154, "dopants": {"Hg": {"effective_coordination_number": 3.06, "oxygen_bond_angstrom": 2.104, "share_of_its_oxygens_on_Si": 0.33, "share_of_its_oxygens_on_Hf": 0.5}, "Zr": {"effective_coordination_number": 4.68, "oxygen_bond_angstrom": 2.042, "share_of_its_oxygens_on_Si": 0.5, "share_of_its_oxygens_on_Hf": 0.38}}, "Si_O_Si_bridges": 40, "oxygens_on_one_Si": 16, "O_O_bonds": 0}, "structure_from_the_learned_potentials": {"cell_angstrom": [10.5, 10.5, 29.0], "elements": "O O Si O O Si O Si Si O O O Si O O O O O O O O O O Si O O O O O Si Si O Si Si O O O O Si O O O O Si Si O Si Si Si O O Si Si O Si O O O Si O O O Si O Si O O Si O O O Si O O Hf O O O Hf O Hf O O O O O O Hf O O Hf O O O O O Hf O Hf O Hf O Hf O Hf Hf O Hf Hf Hf O Hf O O Hf O O Hf O Hf O Hf O O O O O O O O Hf Hf O Hf O O O O Hf O Hf O O O O Zr Hg Hg Zr O O O O Zr Hg Zr O O O Hg O O O O", "tags": "10111001000001111011110001100110010111100010001010000010110100100001101012122121121112211211112112221122221222212121212211221221111211122221121211111111111111111111", "positions_angstrom": [[7.005, 8.112, 11.468], [4.267, 9.809, 8.773], [3.303, 1.395, 11.8], [0.443, 4.245, 13.074], [2.518, 5.074, 11.828], [1.011, 0.326, 6.726], [6.202, 9.382, 6.853], [0.264, 9.458, 11.372], [4.406, 6.244, 7.195], [1.91, 1.123, 5.624], [3.037, 5.492, 7.585], [6.726, 3.792, 5.165], [10.164, 8.204, 6.613], [1.11, 6.496, 9.964], [0.222, 0.196, 12.433], [5.932, 8.809, 15.226], [8.869, 3.694, 11.499], [7.624, 4.59, 7.583], [1.595, 9.531, 10.357], [6.579, 2.622, 13.956], [1.278, 9.817, 15.272], [3.105, 1.074, 10.217], [8.337, 10.475, 7.843], [10.288, 6.881, 9.155], [7.386, 8.302, 8.892], [2.155, 4.173, 9.398], [6.018, 0.215, 13.227], [5.408, 3.419, 7.447], [9.9, 5.67, 8.149], [1.461, 9.147, 16.733], [6.153, 1.726, 12.663], [10.489, 1.35, 7.431], [3.357, 1.663, 6.151], [2.389, 5.564, 10.273], [8.288, 2.269, 6.511], [8.628, 5.095, 13.856], [8.716, 4.117, 16.235], [3.603, 6.603, 10.096], [8.169, 8.253, 10.358], [9.252, 4.658, 5.661], [2.946, 2.609, 7.432], [0.332, 9.541, 6.0], [4.709, 2.184, 12.06], [2.288, 4.052, 7.76], [7.985, 3.82, 6.193], [8.599, 2.178, 9.147], [7.897, 2.87, 10.469], [4.647, 9.438, 7.232], [2.711, 10.254, 9.358], [0.233, 6.815, 5.978], [1.908, 10.267, 7.95], [6.268, 4.406, 8.436], [8.918, 1.454, 7.75], [4.84, 5.424, 5.829], [9.375, 3.879, 13.062], [10.433, 8.205, 8.227], [3.29, 0.046, 12.702], [6.688, 3.856, 9.894], [7.622, 9.087, 7.506], [9.08, 6.925, 10.218], [4.16, 0.255, 6.379], [5.475, 5.844, 8.403], [2.01, 3.946, 12.871], [4.175, 7.852, 6.985], [10.364, 5.351, 6.616], [8.543, 8.26, 6.454], [1.026, 4.237, 6.759], [8.164, 5.476, 15.407], [8.633, 6.925, 16.004], [4.233, 2.712, 5.235], [7.196, 1.757, 11.414], [5.255, 3.833, 5.85], [5.539, 6.026, 18.253], [6.673, 0.72, 23.775], [6.838, 2.345, 19.651], [6.676, 4.22, 23.785], [1.422, 0.718, 23.775], [8.053, 4.011, 19.915], [2.717, 9.461, 23.406], [8.237, 5.725, 18.189], [6.969, 5.922, 19.721], [9.443, 2.468, 22.016], [2.931, 7.925, 19.901], [3.847, 0.938, 15.468], [5.655, 0.653, 20.149], [9.114, 7.72, 23.827], [6.721, 5.967, 21.823], [4.298, 4.369, 18.588], [5.548, 4.261, 20.217], [6.718, 9.47, 21.818], [1.587, 6.011, 19.637], [0.284, 2.435, 18.245], [5.912, 9.177, 17.985], [5.572, 7.759, 20.171], [6.722, 2.477, 21.821], [9.228, 2.451, 13.901], [9.42, 4.064, 18.426], [1.47, 5.964, 21.823], [2.72, 2.464, 23.409], [6.674, 7.721, 23.776], [7.021, 9.387, 19.733], [8.274, 2.23, 17.932], [7.969, 9.467, 23.401], [4.19, 9.463, 22.016], [0.056, 0.718, 22.301], [7.97, 2.466, 23.405], [8.15, 0.623, 19.892], [7.97, 5.967, 23.408], [2.718, 5.962, 23.41], [0.055, 7.717, 22.302], [3.863, 7.714, 23.833], [1.737, 9.55, 19.75], [3.868, 4.212, 23.835], [1.039, 2.074, 15.292], [5.304, 7.714, 22.305], [6.537, 5.238, 15.453], [4.192, 5.965, 22.022], [9.608, 0.736, 18.512], [1.422, 7.714, 23.778], [0.059, 4.218, 22.306], [2.911, 3.11, 17.613], [9.461, 7.325, 17.941], [9.114, 0.715, 23.826], [9.441, 9.468, 22.01], [2.834, 4.216, 19.973], [3.862, 0.709, 23.828], [1.472, 2.474, 21.822], [2.816, 0.775, 19.548], [0.298, 4.183, 20.168], [0.312, 0.68, 20.196], [4.315, 7.696, 18.479], [5.309, 4.217, 22.309], [0.374, 7.779, 19.93], [1.714, 2.533, 19.668], [9.283, 9.436, 10.633], [4.195, 2.467, 22.022], [1.468, 9.465, 21.819], [9.118, 4.215, 23.829], [5.304, 0.715, 22.303], [8.113, 7.672, 19.709], [7.222, 9.697, 16.343], [1.425, 4.217, 23.783], [8.606, 9.42, 17.901], [9.442, 5.967, 22.019], [3.065, 6.062, 18.184], [0.036, 0.686, 14.336], [2.14, 7.792, 13.007], [5.312, 7.278, 10.818], [2.81, 2.622, 15.676], [3.975, 7.884, 13.82], [0.36, 8.072, 12.218], [5.537, 2.785, 18.159], [2.149, 2.428, 12.304], [4.526, 9.958, 14.237], [5.248, 6.469, 14.579], [7.793, 2.317, 15.526], [8.845, 0.418, 15.515], [0.604, 7.822, 16.867], [6.462, 0.955, 16.304], [4.438, 0.759, 17.923], [0.227, 5.674, 18.189], [0.803, 10.109, 17.935], [2.873, 4.053, 14.255], [3.007, 8.976, 17.341]]}, "structure_after_r2SCAN": {"cell_angstrom": [10.5, 10.5, 29.0], "elements": "O O Si O O Si O Si Si O O O Si O O O O O O O O O O Si O O O O O Si Si O Si Si O O O O Si O O O O Si Si O Si Si Si O O Si Si O Si O O O Si O O O Si O Si O O Si O O O Si O O Hf O O O Hf O Hf O O O O O O Hf O O Hf O O O O O Hf O Hf O Hf O Hf O Hf Hf O Hf Hf Hf O Hf O O Hf O O Hf O Hf O Hf O O O O O O O O Hf Hf O Hf O O O O Hf O Hf O O O O Zr Hg Hg Zr O O O O Zr Hg Zr O O O Hg O O O O", "tags": "10111001000001111011110001100110010111100010001010000010110100100001101012122121121112211211112112221122221222212121212211221221111211122221121211111111111111111111", "positions_angstrom": [[7.014, 8.12, 11.457], [4.267, 9.809, 8.773], [3.301, 1.406, 11.698], [0.494, 4.287, 12.98], [2.605, 5.114, 11.758], [1.011, 0.326, 6.726], [6.202, 9.382, 6.853], [0.22, 9.587, 11.197], [4.406, 6.244, 7.195], [1.91, 1.123, 5.624], [3.037, 5.492, 7.585], [6.726, 3.792, 5.165], [10.164, 8.204, 6.613], [1.098, 6.514, 9.996], [0.236, 0.492, 11.995], [6.031, 8.608, 14.754], [8.94, 3.7, 11.372], [7.624, 4.59, 7.583], [1.621, 9.45, 10.295], [6.516, 2.522, 13.881], [1.549, 9.782, 14.716], [3.024, 1.117, 10.125], [8.337, 10.475, 7.843], [10.288, 6.881, 9.155], [7.386, 8.302, 8.892], [2.149, 4.192, 9.389], [5.972, 0.132, 13.018], [5.408, 3.419, 7.447], [9.9, 5.67, 8.149], [1.79, 8.986, 16.102], [6.124, 1.665, 12.558], [10.489, 1.35, 7.431], [3.357, 1.663, 6.151], [2.414, 5.604, 10.216], [8.288, 2.269, 6.511], [8.643, 5.164, 13.576], [8.649, 4.182, 15.926], [3.597, 6.669, 9.997], [8.166, 8.263, 10.339], [9.252, 4.658, 5.661], [2.946, 2.609, 7.432], [0.332, 9.541, 6.0], [4.716, 2.179, 11.92], [2.288, 4.052, 7.76], [7.985, 3.82, 6.193], [8.599, 2.178, 9.147], [7.901, 2.877, 10.436], [4.647, 9.438, 7.232], [2.716, 10.242, 9.334], [0.233, 6.815, 5.978], [1.908, 10.267, 7.95], [6.268, 4.406, 8.436], [8.918, 1.454, 7.75], [4.84, 5.424, 5.829], [9.426, 3.896, 12.924], [10.433, 8.205, 8.227], [3.28, 0.038, 12.546], [6.68, 3.862, 9.892], [7.622, 9.087, 7.506], [9.092, 6.942, 10.228], [4.16, 0.255, 6.379], [5.475, 5.844, 8.403], [2.06, 3.997, 12.784], [4.175, 7.852, 6.985], [10.364, 5.351, 6.616], [8.543, 8.26, 6.454], [1.026, 4.237, 6.759], [8.073, 5.515, 15.082], [8.442, 7.056, 15.602], [4.233, 2.712, 5.235], [7.226, 1.756, 11.372], [5.255, 3.833, 5.85], [5.966, 5.886, 17.701], [6.98, 0.594, 23.184], [7.211, 2.255, 19.042], [6.983, 4.093, 23.194], [1.729, 0.592, 23.184], [8.398, 3.912, 19.3], [3.024, 9.334, 22.815], [8.765, 5.784, 17.812], [7.336, 5.852, 19.189], [9.75, 2.341, 21.425], [3.223, 7.833, 19.139], [4.037, 0.853, 15.226], [5.971, 0.556, 19.5], [9.421, 7.593, 23.236], [7.028, 5.84, 21.232], [4.724, 4.236, 18.004], [5.896, 4.077, 19.632], [7.025, 9.343, 21.227], [2.007, 5.841, 19.029], [0.63, 2.321, 17.718], [6.34, 8.821, 17.41], [5.848, 7.625, 19.591], [7.029, 2.35, 21.23], [9.258, 2.472, 13.758], [9.784, 4.0, 17.827], [1.777, 5.838, 21.232], [3.027, 2.337, 22.818], [6.981, 7.594, 23.185], [7.367, 9.271, 19.151], [8.676, 2.118, 17.383], [8.276, 9.34, 22.81], [4.497, 9.336, 21.425], [0.363, 0.591, 21.71], [8.277, 2.339, 22.814], [8.482, 0.538, 19.306], [8.277, 5.84, 22.817], [3.025, 5.835, 22.82], [0.362, 7.59, 21.711], [4.17, 7.587, 23.242], [2.123, 9.51, 19.211], [4.175, 4.086, 23.244], [1.135, 2.005, 15.038], [5.611, 7.588, 21.714], [6.463, 5.213, 15.052], [4.499, 5.838, 21.431], [9.955, 0.592, 17.93], [1.728, 7.587, 23.187], [0.366, 4.091, 21.715], [3.255, 2.91, 17.256], [9.949, 7.345, 17.657], [9.421, 0.588, 23.236], [9.748, 9.342, 21.419], [3.217, 4.135, 19.431], [4.169, 0.582, 23.238], [1.779, 2.347, 21.231], [3.188, 0.673, 19.001], [0.656, 4.084, 19.587], [0.635, 0.524, 19.607], [4.694, 7.532, 17.801], [5.616, 4.09, 21.718], [0.677, 7.628, 19.337], [2.082, 2.458, 19.095], [9.242, 9.496, 10.479], [4.502, 2.34, 21.431], [1.775, 9.338, 21.228], [9.425, 4.088, 23.238], [5.611, 0.588, 21.712], [8.438, 7.61, 19.378], [7.596, 9.162, 15.744], [1.732, 4.09, 23.193], [8.97, 9.264, 17.459], [9.749, 5.84, 21.428], [3.487, 5.87, 17.554], [0.166, 0.674, 13.962], [2.001, 7.812, 12.795], [5.3, 7.331, 10.777], [2.936, 2.507, 15.34], [3.935, 7.781, 13.331], [0.178, 8.367, 12.277], [6.085, 2.804, 17.398], [2.195, 2.456, 12.277], [4.517, 9.771, 14.021], [5.167, 6.354, 14.092], [7.82, 2.138, 15.35], [9.063, 0.192, 15.082], [0.805, 7.735, 16.21], [6.797, 0.524, 16.045], [4.899, 0.615, 17.376], [0.694, 5.54, 17.574], [1.228, 9.926, 17.38], [2.96, 4.109, 14.135], [3.395, 8.697, 16.424]]}, "run_times": ["melt and quench of 2 cells with the learned potential PET-MAD, 64 runs (164 atoms): 2,432 to 6,068 s each on 4 vCPUs (AMD EPYC, Intel Xeon).", "r²SCAN relaxation, 117 runs (164 atoms): 139 to 2,108 s each on 16 vCPUs (AMD EPYC, Intel Xeon).", "HSE06 single point, 2 runs (164 atoms): 415 to 482 s each on 16 vCPUs (AMD EPYC)."]}